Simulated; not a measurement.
{"material": "amorphous SiO₂/largely crystalline HfO₂ with an oxide layer of 75% Ga and 25% Nb", "family": "dipole layers between amorphous silica and largely crystalline hafnia", "design": {"dopant": "Nb", "codopant": "Ga", "share": 75}, "added_cations_1e14_per_cm2": {"Ga": 5.44, "Nb": 1.81}, "method": "Learned potentials made this structure. NEP89 quenched the two films, and PET-MAD relaxed them, and then, with every mass set to 25 u, melted the middle of the stack at 5000 K, held it at 3200 K for 4.5 ps, cooled it to 1400 K in 9 ps and then to 100 K, and relaxed it. r²SCAN at 500 eV (PAW, Γ point, dipole correction) then relaxed it for up to 12 steps, towards 0.12 eV/Å. Atoms tagged 0 stayed where the potentials put them, and those tagged 2 moved as one body. The undoped stacks' and crystalline oxides' values were calculated beforehand in the DFT code, with the same PAW files. A threshold shift is the vacuum step of a blank, which is the same stack with a layer of HfO₂, less this stack's.", "check_against_measurements": "This method missed its check: for six elements, differences between mean shifts were 0.32 V off, where 0.25 was allowed and predicting no change gives 0.44. That supports a large change's direction, and not its size. The other quantities are unchecked. No measured shift was compared for Ga. No measured shift was compared for Nb.", "limits": "There is no silicon channel, gate metal or fixed charge, and the layer was put at the interface by hand. The potentials have no explicit long-range electrostatics. PET-MAD's energies favour large dipoles more than r²SCAN's do, so it probably exaggerates differences between layers. The slab's free faces can set its gap. The melt's height is fixed by an assumed volume for each oxide, which the added thickness mostly repeats.", "note": "This is one small glass. Its step scatters from glass to glass by 0.6 to 1.2 V, depending on the layer, so only the mean of many is a prediction. A state's shares are as the DFT code divides it among the atoms, and another division would give other shares.", "zero_of_the_shifts": "The blank only adds HfO₂ to HfO₂, which should shift nothing, yet its vacuum step lies 0.26 ± 0.05 V from that of the stack with no layer, for an unknown cause. So the zero of these shifts is unsure by about that much, and those from the blank were mostly more negative than the measured ones.", "threshold_shift_of_all_cells_V": {"mean": 0.107, "standard_error": 0.062, "cells": 126, "mean_from_the_stack_with_no_layer": 0.369}, "r2SCAN": {"vacuum_step_hafnia_less_silica_eV": -1.584, "slab_gap_eV": 3.333, "highest_filled_state_shares": {"O": 0.93, "Si": 0.0, "Hf": 0.05, "Ga": 0.01, "Nb": 0.0}, "lowest_empty_state_shares": {"O": 0.31, "Si": 0.01, "Hf": 0.03, "Ga": 0.04, "Nb": 0.61}, "threshold_shift_V": 0.618, "largest_force_left_eV_per_angstrom": 0.045, "dopants": {"Ga": {"effective_coordination_number": 4.12, "oxygen_bond_angstrom": 1.862, "share_of_its_oxygens_on_Si": 0.24, "share_of_its_oxygens_on_Hf": 0.67}, "Nb": {"effective_coordination_number": 4.12, "oxygen_bond_angstrom": 1.881, "share_of_its_oxygens_on_Si": 0.33, "share_of_its_oxygens_on_Hf": 0.44}}, "Si_O_Si_bridges": 44, "oxygens_on_one_Si": 8, "O_O_bonds": 0}, "HSE06_on_that_structure": {"vacuum_step_hafnia_less_silica_eV": -1.678, "slab_gap_eV": 4.517}, "structure_from_the_learned_potentials": {"cell_angstrom": [10.5, 10.5, 29.0], "elements": "O Si Si Si O O O Si O O O O O O O Si O O Si Si O O Si O O Si O O Si O Si O Si O Si O O O Si O O O O O Si Si O O O Si O O O O Si O O Si O O O O O Si O Si O Si Si Si O O O O Hf O O O Hf Hf O Hf O Hf Hf O O Hf O O O O Hf O O O O Hf Hf O O O Hf O O Hf O O O O Hf O Hf Hf O O Hf Hf Hf O O O O O O O O O Hf O O Hf Hf Hf Hf O O O O Hf O O O O Ga Ga O Ga O Nb O Nb O O O Ga Ga O O O O O Ga O O O", "tags": "0001010110010101001110110111000101111000000100001001010101111010110001011212121111122222121211121222222211212221121212112122121111212212112221111111111111111111111111", "positions_angstrom": [[7.743, 0.365, 5.697], [9.655, 6.299, 8.316], [7.18, 1.645, 6.572], [8.645, 7.24, 11.178], [1.966, 5.513, 5.899], [2.749, 4.025, 9.836], [10.245, 7.582, 7.531], [2.56, 9.661, 10.481], [1.518, 0.304, 11.01], [6.762, 8.245, 5.503], [7.498, 1.3, 8.15], [9.393, 1.058, 10.482], [8.402, 5.485, 7.665], [5.796, 9.861, 12.74], [0.429, 5.288, 8.237], [8.235, 1.41, 11.648], [3.124, 0.401, 6.924], [3.268, 7.054, 7.661], [0.632, 8.364, 12.444], [1.823, 3.983, 11.16], [7.045, 7.42, 11.13], [9.973, 4.476, 5.946], [5.588, 6.667, 11.29], [4.635, 7.624, 12.213], [5.882, 6.712, 7.49], [10.398, 5.603, 12.674], [4.144, 10.17, 10.758], [6.868, 9.796, 10.205], [1.796, 0.036, 7.793], [5.55, 1.588, 6.373], [4.544, 6.226, 8.248], [1.925, 8.448, 11.418], [3.195, 3.532, 8.34], [9.184, 6.783, 9.743], [8.862, 3.364, 13.764], [8.323, 0.306, 12.825], [7.428, 3.872, 14.293], [1.057, 1.199, 8.688], [6.973, 10.341, 8.699], [4.412, 6.795, 5.363], [4.245, 4.676, 7.866], [9.366, 8.758, 5.511], [4.045, 2.17, 8.449], [2.276, 4.113, 15.868], [7.913, 9.271, 6.092], [8.308, 4.665, 6.268], [7.144, 5.593, 5.464], [2.264, 9.379, 8.839], [10.119, 4.446, 13.772], [2.872, 6.86, 6.084], [5.365, 10.351, 8.341], [4.842, 6.458, 9.844], [7.734, 9.245, 7.74], [6.577, 1.424, 11.266], [6.051, 6.814, 5.878], [0.849, 2.718, 10.95], [7.751, 3.126, 6.242], [5.751, 10.469, 11.234], [0.617, 9.468, 13.713], [9.984, 7.574, 16.016], [0.675, 6.926, 13.228], [1.903, 3.441, 7.328], [8.894, 6.036, 12.239], [0.908, 4.65, 6.805], [0.757, 5.189, 11.362], [4.739, 8.773, 13.356], [0.64, 10.018, 6.822], [0.274, 8.526, 6.331], [4.538, 0.976, 7.491], [0.508, 1.322, 10.244], [1.712, 7.989, 5.693], [9.679, 8.43, 11.67], [6.066, 5.386, 17.842], [2.22, 5.783, 21.816], [10.189, 2.428, 19.489], [10.193, 2.288, 21.609], [8.824, 5.328, 17.589], [2.221, 9.284, 21.818], [4.783, 2.182, 19.461], [4.844, 5.689, 19.455], [4.585, 5.408, 14.793], [10.051, 5.757, 19.375], [9.021, 7.496, 19.457], [3.686, 9.282, 23.216], [6.351, 0.54, 22.114], [7.466, 2.291, 21.816], [4.938, 5.789, 21.632], [6.351, 7.538, 22.114], [3.615, 2.368, 17.622], [4.981, 0.536, 23.588], [3.628, 4.023, 19.568], [7.797, 4.04, 23.633], [10.381, 9.174, 19.526], [6.151, 3.948, 19.958], [0.923, 4.037, 19.866], [7.463, 9.289, 21.819], [0.957, 0.009, 16.014], [3.686, 2.282, 23.216], [8.943, 2.288, 23.197], [10.235, 7.538, 23.563], [7.795, 0.541, 23.632], [10.192, 5.787, 21.609], [3.685, 5.783, 23.214], [4.938, 9.288, 21.633], [0.952, 7.436, 19.97], [2.164, 0.667, 17.676], [2.538, 7.532, 23.632], [1.054, 2.345, 17.939], [2.538, 4.033, 23.632], [4.982, 7.534, 23.589], [1.106, 0.533, 22.097], [3.609, 5.804, 17.681], [2.403, 7.399, 18.336], [1.106, 4.033, 22.094], [3.518, 0.383, 19.211], [2.538, 0.532, 23.637], [7.461, 3.948, 18.336], [8.943, 5.787, 23.196], [2.29, 4.094, 17.988], [7.125, 7.64, 17.101], [10.237, 4.035, 23.565], [1.442, 9.231, 18.18], [10.234, 0.538, 23.564], [4.982, 4.036, 23.59], [8.757, 9.847, 18.605], [4.939, 2.29, 21.633], [8.616, 10.173, 15.846], [4.588, 2.729, 14.716], [4.809, 9.282, 19.448], [6.18, 7.611, 19.908], [2.221, 2.282, 21.818], [5.33, 6.94, 16.323], [1.106, 7.534, 22.094], [8.942, 9.287, 23.196], [7.55, 0.57, 17.429], [7.465, 5.788, 21.817], [1.086, 5.796, 18.012], [8.871, 4.098, 19.788], [7.796, 7.537, 23.631], [6.351, 4.038, 22.115], [10.191, 9.288, 21.609], [8.659, 2.145, 18.17], [5.935, 0.607, 20.097], [9.212, 2.146, 14.749], [7.974, 0.804, 14.511], [4.892, 1.749, 16.231], [2.136, 1.894, 13.953], [7.511, 8.298, 18.739], [0.592, 0.59, 19.912], [3.317, 3.984, 14.381], [7.028, 6.368, 15.1], [2.189, 0.23, 14.478], [2.735, 4.069, 12.53], [3.626, 7.42, 19.878], [6.122, 2.258, 17.831], [6.343, 5.219, 13.845], [10.158, 9.258, 15.472], [6.491, 0.947, 15.67], [5.831, 5.31, 12.118], [6.24, 9.747, 18.118], [4.156, 8.286, 17.568], [8.65, 2.875, 12.206], [8.461, 6.63, 16.267], [3.352, 9.638, 13.481], [3.429, 0.45, 16.026], [5.053, 8.217, 14.818]]}, "structure_after_r2SCAN": {"cell_angstrom": [10.5, 10.5, 29.0], "elements": "O Si Si Si O O O Si O O O O O O O Si O O Si Si O O Si O O Si O O Si O Si O Si O Si O O O Si O O O O O Si Si O O O Si O O O O Si O O Si O O O O O Si O Si O Si Si Si O O O O Hf O O O Hf Hf O Hf O Hf Hf O O Hf O O O O Hf O O O O Hf Hf O O O Hf O O Hf O O O O Hf O Hf Hf O O Hf Hf Hf O O O O O O O O O Hf O O Hf Hf Hf Hf O O O O Hf O O O O Ga Ga O Ga O Nb O Nb O O O Ga Ga O O O O O Ga O O O", "tags": "0001010110010101001110110111000101111000000100001001010101111010110001011212121111122222121211121222222211212221121212112122121111212212112221111111111111111111111111", "positions_angstrom": [[7.743, 0.365, 5.697], [9.655, 6.299, 8.316], [7.18, 1.645, 6.572], [8.645, 7.153, 11.186], [1.966, 5.513, 5.899], [2.731, 4.001, 9.815], [10.245, 7.582, 7.531], [2.556, 9.598, 10.463], [1.478, 0.202, 11.005], [6.762, 8.245, 5.503], [7.498, 1.3, 8.15], [9.383, 1.022, 10.375], [8.402, 5.485, 7.665], [5.818, 9.732, 12.671], [0.429, 5.288, 8.237], [8.223, 1.322, 11.541], [3.124, 0.401, 6.924], [3.268, 7.054, 7.661], [0.67, 8.229, 12.367], [1.816, 3.919, 11.125], [7.053, 7.343, 11.144], [9.973, 4.476, 5.946], [5.63, 6.528, 11.25], [4.656, 7.436, 12.181], [5.882, 6.712, 7.49], [10.408, 5.485, 12.626], [4.13, 10.117, 10.744], [6.87, 9.723, 10.176], [1.796, 0.036, 7.793], [5.55, 1.588, 6.373], [4.544, 6.226, 8.248], [1.939, 8.329, 11.326], [3.195, 3.532, 8.34], [9.182, 6.738, 9.747], [8.961, 3.172, 13.705], [8.365, 0.15, 12.632], [7.551, 3.663, 14.317], [1.057, 1.199, 8.688], [6.973, 10.341, 8.699], [4.412, 6.795, 5.363], [4.245, 4.676, 7.866], [9.366, 8.758, 5.511], [4.045, 2.17, 8.449], [2.49, 3.887, 15.678], [7.913, 9.271, 6.092], [8.308, 4.665, 6.268], [7.144, 5.593, 5.464], [2.264, 9.379, 8.839], [10.174, 4.3, 13.703], [2.872, 6.86, 6.084], [5.365, 10.351, 8.341], [4.853, 6.41, 9.827], [7.734, 9.245, 7.74], [6.552, 1.356, 11.214], [6.051, 6.814, 5.878], [0.88, 2.62, 10.989], [7.751, 3.126, 6.242], [5.743, 10.389, 11.195], [0.685, 9.34, 13.607], [10.204, 7.363, 15.911], [0.712, 6.798, 13.164], [1.903, 3.441, 7.328], [8.897, 5.926, 12.226], [0.908, 4.65, 6.805], [0.724, 5.098, 11.287], [4.798, 8.61, 13.279], [0.64, 10.018, 6.822], [0.274, 8.526, 6.331], [4.538, 0.976, 7.491], [0.506, 1.262, 10.233], [1.712, 7.989, 5.693], [9.694, 8.322, 11.662], [6.314, 5.092, 17.576], [2.499, 5.487, 21.528], [10.43, 2.147, 19.211], [10.472, 1.992, 21.321], [9.075, 5.043, 17.3], [2.5, 8.988, 21.531], [5.055, 1.897, 19.205], [5.111, 5.399, 19.19], [4.799, 5.189, 14.639], [10.3, 5.47, 19.087], [9.28, 7.211, 19.189], [3.966, 8.986, 22.928], [6.63, 0.243, 21.826], [7.746, 1.994, 21.529], [5.218, 5.492, 21.344], [6.63, 7.241, 21.827], [3.851, 2.092, 17.39], [5.261, 0.24, 23.301], [3.9, 3.735, 19.334], [8.076, 3.743, 23.345], [10.632, 8.882, 19.239], [6.433, 3.664, 19.687], [1.18, 3.754, 19.604], [7.743, 8.993, 21.531], [1.085, -0.141, 15.886], [3.966, 1.986, 22.928], [9.223, 1.991, 22.909], [10.515, 7.242, 23.276], [8.074, 0.244, 23.344], [10.471, 5.491, 21.321], [3.965, 5.486, 22.926], [5.218, 8.992, 21.345], [1.201, 7.147, 19.695], [2.373, 0.399, 17.503], [2.818, 7.236, 23.344], [1.293, 2.098, 17.687], [2.818, 3.736, 23.344], [5.261, 7.238, 23.301], [1.386, 0.237, 21.809], [3.864, 5.525, 17.457], [2.647, 7.101, 18.094], [1.386, 3.736, 21.806], [3.79, 0.109, 18.995], [2.817, 0.236, 23.349], [7.718, 3.666, 18.048], [9.223, 5.49, 22.909], [2.543, 3.815, 17.776], [7.364, 7.345, 16.88], [10.516, 3.738, 23.277], [1.698, 8.928, 17.906], [10.513, 0.241, 23.277], [5.261, 3.74, 23.302], [8.985, 9.581, 18.387], [5.219, 1.993, 21.345], [8.768, 9.914, 15.658], [4.802, 2.506, 14.474], [5.036, 8.975, 19.183], [6.443, 7.304, 19.645], [2.5, 1.985, 21.53], [5.564, 6.695, 16.1], [1.385, 7.238, 21.806], [9.222, 8.991, 22.909], [7.725, 0.3, 17.238], [7.745, 5.492, 21.529], [1.338, 5.507, 17.751], [9.134, 3.82, 19.504], [8.076, 7.241, 23.343], [6.63, 3.742, 21.827], [10.471, 8.991, 21.321], [8.892, 1.85, 17.931], [6.261, 0.346, 19.795], [9.368, 1.902, 14.592], [8.123, 0.557, 14.345], [5.069, 1.499, 15.968], [2.35, 1.77, 13.79], [7.766, 8.021, 18.497], [0.887, 0.302, 19.594], [3.512, 3.772, 14.199], [7.256, 6.237, 14.802], [2.271, 0.099, 14.321], [2.77, 4.033, 12.447], [3.87, 7.128, 19.643], [6.356, 2.008, 17.568], [6.53, 4.995, 13.669], [10.335, 9.042, 15.354], [6.638, 0.65, 15.473], [5.921, 5.121, 11.975], [6.464, 9.417, 17.866], [4.382, 8.014, 17.359], [8.642, 2.769, 12.143], [8.685, 6.37, 16.012], [3.378, 9.41, 13.387], [3.577, 0.213, 15.803], [5.19, 8.055, 14.712]]}, "run_times": ["melt and quench of 2 cells with the learned potential PET-MAD, 64 runs (166 atoms): 2,062 to 4,913 s each on 4 vCPUs (AMD EPYC, Intel Xeon).", "r²SCAN relaxation, 128 runs (166 atoms): 105 to 1,262 s each on 16 vCPUs (AMD EPYC, Intel Xeon).", "HSE06 single point, 4 runs (166 atoms): 441 to 734 s each on 16 vCPUs (AMD EPYC)."]}